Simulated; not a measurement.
{"formula": "AgMn2Br6", "space_group": "P-31m", "property": "relaxed structure and formation energy", "method": {"name": "r²SCAN+U+rVV10 (U = 1.7 eV on Mn)", "program": "dft", "known_error": "On oxides and halides with a U in our tests, it missed measured formation enthalpies by 0.03 eV per atom and volumes by 2% on average. Its competing phases and elements may have used any of our builds. Put on one zero, their energies agreed within 0.13 meV per atom in nine of ten, but about one magnetic run in fifty ended in another state."}, "notes": ["A learned potential took the relaxation's first steps, and DFT finished it. No distortion of lower symmetry was looked for, except any that an order of spins or orbitals brings, so the crystal may be unstable against one.", "The hull is built from a list of measured and predicted phases of these elements, in the same method. Most of those were relaxed by a learned potential and then loosely by DFT, which in a few left the potential's cell as it was.", "The energies of the metals with a U, and of O₂, F₂ and Cl₂, each have a shift that is fitted to measured formation enthalpies.", "The states at the Fermi level are averaged over about 0.1 eV.", "The formation energy is relative to fcc Ag, Mn's fitted energy and solid Br₂.", "Our list of phases has no other structure of this formula, so none was compared.", "r²SCAN+U+rVV10 can choose the wrong magnetic order, or give one to a crystal that really has none."], "caution": "Some of these results are doubtful; see the notes after them.", "structure": {"cell": {"a": 6.648, "c": 6.134}, "sites": [["Ag", "1a", 0, 0, 0], ["Mn", "2d", "1/3", "2/3", 0.5], ["Br", "6k", 0.3455, 0, 0.2556]], "relaxed_in": "r²SCAN+U+rVV10 (U = 1.7 eV on Mn)", "before_relaxation": {"source": "a calculated one from the Alexandria database", "space_group": "P-31m", "cell": {"a": 6.676, "c": 6.321}, "sites": [["Ag", "1a", 0, 0, 0], ["Mn", "2d", "1/3", "2/3", 0.5], ["Br", "6k", 0.3538, 0, 0.2645]]}}, "values": {"formation_energy_eV_per_atom": -0.908, "energy_above_hull_meV_per_atom": 35, "band_gap_eV": 0.0, "states_at_fermi_level_per_eV_per_atom": 0.48, "unenhanced_sommerfeld_coefficient_mJ_per_K2_per_mol_of_atoms": 1.12, "density_g_per_cm3": 4.93, "volume_Å3_per_atom": 26.08, "magnetic_order": "ferromagnetic", "kind_of_order_is_decided_in_this_method": true, "net_moment_μB_per_formula_unit": 9.0, "dimensions_of_bonding": 3, "is_polar": false, "nearest_neighbours_Å": {"Mn–Br": 2.64, "Ag–Br": 2.78}, "neighbours": {"Ag": "6 Br at 2.78 Å [AgBr₆ octahedron]", "Mn": "6 Br at 2.64 Å [MnBr₆ octahedron]", "Br": "2 Mn at 2.64 Å and 1 Ag at 2.78 Å"}, "shortest_distances_of_other_pairs_Å": {"Mn–Mn": 3.84}, "lowest_mixture_of_other_formulas": [{"formula": "MnBr2", "space_group": "P-3m1", "share_of_atoms": 0.667, "formation_energy_eV_per_atom": -1.259, "structure_is_from": "the Materials Project"}, {"formula": "Ag3Br4", "space_group": "C2/m", "share_of_atoms": 0.259, "formation_energy_eV_per_atom": -0.397, "structure_is_by_analogy": true}, {"formula": "Br2", "share_of_atoms": 0.074}], "energy_above_that_mixture_meV_per_atom": 35}, "notes_on_the_results": {"notes": ["Through its 6 Br, Ag shares corners with 12 Mn. Through its 6 Br, Mn shares edges with 3 Mn, and corners with 6 Ag.", "Occupations of the d shells' natural orbitals, out of 1 for each spin, with U = 1.7 eV on Mn: Mn, majority 1.00 × 3, 0.96 × 2 and minority 0.12 × 2, 0.03 × 3.", "The electrons with a U may settle in several states, and this is the lowest that a search found in this cell.", "The crystal comes out as a metal with its U, which suits insulators: a U favours moments, and an order of charges or orbitals that would open a gap can be missed."]}, "run_times": {"relaxation_and_ground_state": ["The learned potential PET-OMat, first guess at the structure, which DFT may not use (9 atoms): 10 s on 4 vCPUs (AMD EPYC).", "r²SCAN+U+rVV10 single point, 9 runs (9 atoms, spin-polarised): from 12 s (3×3×3 k-mesh, light settings) to 34 s (192 k-points, light settings) on 4 vCPUs (Intel Xeon), summing to 3.7 min.", "r²SCAN+U+rVV10 single point, 13 runs (spin-polarised): from 4 s (9 atoms, 96 k-points, light settings) to 49 s (18 atoms, 96 k-points, light settings) on 16 vCPUs, summing to 4.2 min.", "r²SCAN+U+rVV10 search for the lowest filling of the orbitals, 2 runs (9 atoms, 12 k-points, spin-polarised, light settings): 18 to 23 s each on 4 vCPUs (Intel Xeon).", "r²SCAN+U+rVV10 relaxation, 2 runs (spin-polarised, 5 steps): 8 s (9 atoms, 192 k-points) and 84 s (18 atoms, 96 k-points) on 16 vCPUs.", "r²SCAN+U+rVV10 single point with band energies, 3 runs (9 atoms, 8×8×8 k-mesh, spin-polarised): from 10 s (bands at 21 k-points) to 19 s (bands at 39 k-points) on 16 vCPUs, summing to 47 s.", "Together these used 2.0 vCPU-hours."]}}